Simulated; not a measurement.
{"formula": "Ba2Pt2Al", "space_group": "C2/c", "property": "electric field gradients and quadrupole couplings", "method": {"name": "r²SCAN", "program": "dft", "known_error": "These runs use's own PAW data, which differ from the ground state's."}, "notes": ["The gradients are for atoms at rest. Vzz is the tensor's principal value of largest size. A coupling is the size of eQVzz/h, for the isotope's tabulated quadrupole moment Q (Stone, IAEA, INDC(NDS)-0833, 2021).", "Spin–orbit coupling is left out, which can move the gradients at and beside Pt. In our tests it moved some heavy elements' by next to nothing, and Bi's in Bi₂Se₃ by over half.", "We haven't compared a gradient at Pt with measurement, so the known error doesn't cover it."], "caution": "Some of these results are doubtful; see the notes after them.", "values": {"sites": {"Ba": {"Vzz_1e21_V_per_m2": -14.1, "asymmetry": 0.94, "isotope": "137Ba", "quadrupole_coupling_size_MHz": 80.6, "highest_NQR_line_MHz": 45.9}, "Pt": {"Vzz_1e21_V_per_m2": 30.4, "asymmetry": 0.44, "Vzz_axis": "at 87° to its shortest bond (to Al)"}, "Al": {"Vzz_1e21_V_per_m2": -1.44, "asymmetry": 0.65, "isotope": "27Al", "quadrupole_coupling_size_MHz": 5.11, "highest_NQR_line_MHz": 1.43}}}, "structure": {"cell": {"a": 10.402, "b": 6.374, "c": 8.066, "beta": 101.49}, "sites": [["Ba", "8f", 0.1497, 0.1249, 0.1456], ["Pt", "8f", 0.1233, 0.3738, 0.5049], ["Al", "4e", 0, 0.5929, 0.25]], "relaxed_in": "r²SCAN", "starting_structure": "a calculated one from the Alexandria database"}, "ground_state": {"method": "r²SCAN", "program": "dft", "energy_above_hull_meV_per_atom": 51, "magnetic_order": "none"}, "notes_on_the_results": {"notes": ["By Löwdin's projections in the DFT code, Pt's d orbitals hold 9.11 electrons, and dxy + dx²−y² − (dxz + dyz)/2 − dz² is −0.12, with z along the axis of Vzz. These counts move charge from anions to cations, so they compare only between sites with like neighbours, and to about 0.03 electron. A positive imbalance makes Vzz more positive, but uneven p orbitals, which aren't counted, often outweigh it.", "The gradient at Pt is what is left of large parts that cancel.", "At Ba and Al, a coarser mesh of k-points may change the gradient by up to a quarter, or by 0.04 × 10²¹ V/m² where it is small.", "Where the asymmetry is near 1, Vzz's sign and axis say little."]}, "run_times": {"this_property": ["r²SCAN single point with electric field gradients (10 atoms, 1,568 k-points): 50 s on 16 vCPUs (Intel Xeon).", "r²SCAN single point with electric field gradients on a coarser k-mesh as a check (10 atoms, 702 k-points): 78 s on 4 vCPUs (Intel Xeon).", "r²SCAN single point (10 atoms, 384 k-points): 35 s on 16 vCPUs (Intel Xeon).", "Together these used 28 vCPU-minutes."]}}